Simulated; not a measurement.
{"formula": "Li2LaNpO6", "space_group": "R-3", "property": "Mössbauer parameters", "of": {"nucleus": "237Np"}, "method": {"name": "r²SCAN", "program": "dft", "known_error": "In our tests its isomer shifts missed 6 measured ones by 6 mm/s on average, of a range of 92."}, "notes": ["The parameters are for atoms at rest. They are calculated with harder PAW data than usual. Velocities are for the γ ray of 59.54 keV. The coupling is eQVzz, for the ground level's tabulated quadrupole moment Q of +3886 mb (Stone, IAEA, INDC(NDS)-0833, 2021).", "The isomer shift is against NpAl₂, from the density at the nucleus by a straight line that is fitted to the measured shifts of 6 sites. So few sites, of which only one is in a metal, make the known error itself unsure. The one of Np(VI) was missed by 16 mm/s when it was left out of the fit. We haven't compared this nucleus's calculated couplings with measured ones.", "Spin–orbit coupling is left out, which can move the gradients at and beside Np. In our tests it moved some heavy elements' by next to nothing, and Bi's in Bi₂Se₃ by over half.", "The remaining notes are on the crystal's structure and ground state.", "Where empty 5f levels set the gap, that in r²SCAN can be far narrower than a hybrid functional's, and we haven't tested it against measurement.", "With spin–orbit coupling a gap in r²SCAN is usually too narrow, so it needn't be nearer the real one than the gap without."], "values": {"sites": {"Np": {"isomer_shift_mm_per_s": -84, "quadrupole_coupling_mm_per_s": 20.0, "Vzz_1e21_V_per_m2": 10.2, "asymmetry": 0, "Vzz_axis": "along c"}}}, "structure": {"cell": {"a": 5.33, "c": 16.504}, "sites": [["Li", "6c", 0, 0, 0.1965], ["La", "3a", 0, 0, 0], ["Np", "3b", 0, 0, 0.5], ["O", "18f", 0.0156, 0.3579, 0.2346]], "relaxed_in": "r²SCAN", "starting_structure": "a calculated one from the Alexandria database"}, "ground_state": {"method": "r²SCAN", "program": "dft", "energy_above_hull_meV_per_atom": 50, "magnetic_order": "none"}, "run_times": {"this_property": ["r²SCAN single point with electric field gradients (10 atoms, 320 k-points, 800 eV cutoff): 49 s on 4 vCPUs (Intel Xeon)."]}}